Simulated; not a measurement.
{"step": "CH2CHCH2* → CH2CHCH* + H*", "face": "Ir(211)", "about": "Part of a network of reactions for the thermal atomic layer deposition of Ir on itself. The slab was cut from the crystal at rev-vdW-DF2's lattice (a = 3.859 Å), and is 8.5 Å thick, with its lowest 50% of atoms held. It has (111) terraces three atoms wide, between (100) steps. In rev-vdW-DF2's tests of this slab with Cl, CO and an adatom, a finer k-mesh than the energies' moved an energy of adsorption by up to 0.008 eV (0.4%), a wider cell (where the site was the same) by 0.009 eV (0.5%), and more held layers by 0.02 eV (1.2%), where the percentages are of those energies' mean size.", "method": "Plane-wave PAW DFT in our DFT code. rev-vdW-DF2 made the structures and vibrations, from starts that learned potentials proposed, and r²SCAN+rVV10, optB88-vdW and RPBE are single points on those structures. optB88-vdW is close kin to rev-vdW-DF2, so their agreement shows little, and RPBE has no dispersion, so it binds large fragments too weakly. A star marks what is adsorbed. Each fragment is alone in its cell on a clean face, where a film that grows is crowded and rough. Energies are electronic, with no zero-point energy unless they say so. The slab is Ir72, with its lowest 36 atoms held, in a cell of 1.09 nm² by 25 Å, with a dipole correction. Its k-mesh is 2×2 shifted for structures and 3×3 shifted for energies, which are extrapolated from a Gaussian smearing of 0.2 eV. Each energy had a search for lower electronic states. rev-vdW-DF2's also tested for a magnet, and the other methods have spin only where it found one. Wavenumbers are with the slab held still, so by the reduced mass the stretch of a bond to one of its atoms is too low, by up to about half where that atom is much the lighter. Reactants and products are each at their lowest found, and apart, from runs that aren't among those timed here. Atoms count as bonded within 1.22 times the sum of their covalent radii plus 0.1 Å, and hollows of different stacking aren't told apart.", "search": "The learned potential PET-MAD began 18 scans and 40 guesses with the bonds half made, and refined the lowest, which it also tried at 24 other places. Another learned potential climbed from 32 copies of the lowest tops. DFT tried 2 of the lowest paths, and a lower one may exist. Moves between sites and conformers are taken to be faster than the step. One calculator jumped between all these structures, which is the likely cause of any warning on its trajectory's energy.", "known_errors": ["Against 15 barriers of small molecules on Ru, Rh, Ir and NiAl, derived from measurements (three are those of functionals that match molecular beams, one of them RPBE), the mean absolute error was 0.41 eV (46% of the mean size) in rev-vdW-DF2, 0.50 (55%) in r²SCAN+rVV10, 0.35 (39%) in optB88-vdW and 0.16 (18%) in RPBE. On average rev-vdW-DF2 put the 7 from the gas 0.56 eV (77%) too low, the 5 splittings on the surface 0.29 eV (31%) too low and the 3 recombinations 0.28 eV (22%) too high. In rev-vdW-DF2, 29 differences between them of over 0.2 eV (0.87 on average) were 58% off, and 86% had the right sign. So rev-vdW-DF2 missed our pass mark (0.2 eV and 25%, with differences under 50% off and 85% right in sign). RPBE met it. Trends between faces are barely tested. No measured case had a halogen, a precursor or a large ligand, or was on Mo or a silicide.", "A random 162 steps were searched again on PET-MAD alone, about three times as hard and from another seed. In rev-vdW-DF2 its top was over 0.1 eV lower (about 14% of a typical barrier) in 24, and that much higher in 11. Only 10 of the lower ones were converged saddles that lead to the products, and those were at most 0.5 eV lower.", "As a test of the program alone, VASP made r²SCAN+rVV10 single points on the same structures for 1099 steps of smaller fragments without spin. Its barriers differed from our DFT code's by a mean 0.004 eV (0.6% of their mean size), and by at most 0.03."], "outcome": "The top is a saddle that was converged on DFT's forces, with a negative curvature along its mode. DFT relaxations from its two sides gave the structures before and after it. Those could stop at 0.05 eV/Å, so either may be a shelf and no true minimum.", "top_above_the_reactants_eV": {"rev-vdW-DF2": 0.57, "r²SCAN+rVV10": 0.55, "optB88-vdW": 0.65, "RPBE": 0.72, "range": "0.17 eV, 27% of their mean size (0.10 eV without RPBE)"}, "reaction_energy_eV": {"rev-vdW-DF2": -0.09, "r²SCAN+rVV10": -0.15, "optB88-vdW": -0.02, "RPBE": 0.06, "range": "0.21 eV, of values near zero (0.13 eV without RPBE)", "signs": "differ, but only by RPBE's"}, "rates": {"about": "By transition-state theory, at kT/h over the highest in free energy of the top and the two sides, with no tunnelling, diffusion or count of equivalent paths. Where two fragments meet, a constant is per site, and is to be multiplied by both coverages. The adsorbate's atoms vibrate harmonically on a rigid slab, with imaginary modes and those under 50 cm⁻¹ raised to that, which understates the entropy of what is loosely bound.", "°C": [200, 300, 400], "forward": {"rev-vdW-DF2_zero_point_change_to_the_top_eV": -0.14, "rev-vdW-DF2_prefactor_over_the_top_at_300_°C_per_s": "1.3e+12", "log10_rate_constant_per_s": {"rev-vdW-DF2": [7.5, 8.4, 8.9], "r²SCAN+rVV10": [7.8, 8.5, 9.1], "optB88-vdW": [6.7, 7.6, 8.3], "RPBE": [5.9, 7.0, 7.8], "range": [1.9, 1.5, 1.3], "range_without_RPBE": [1.1, 0.9, 0.8]}}, "backward": {"rev-vdW-DF2_zero_point_change_to_the_top_eV": 0.0, "rev-vdW-DF2_prefactor_over_the_top_at_300_°C_per_s": "8.5e+12", "log10_rate_constant_per_s": {"rev-vdW-DF2": [5.9, 7.2, 8.1], "r²SCAN+rVV10": [5.6, 6.9, 7.8], "optB88-vdW": [5.8, 7.0, 8.0], "RPBE": [5.9, 7.2, 8.0], "range": [0.3, 0.3, 0.3], "range_without_RPBE": [0.3, 0.3, 0.3]}}}, "in_rev-vdW-DF2": {"apart": {"CH2CHCH2*": "C to 1 Ir (×2); C to 2 Ir", "CH2CHCH*": "C to 2 Ir; C to 1 Ir (×2)", "H*": "H to 2 Ir"}, "along_the_path": {"before": {"eV_against_the_top_on_the_structures_mesh": -0.1, "parting_C1–H2_Å": 1.19, "bonded": "C to 2 Ir; H to 1 Ir; C to 1 Ir (×2)"}, "top": {"eV_against_the_top_on_the_structures_mesh": 0.0, "parting_C1–H2_Å": 1.49, "bonded": "C to 2 Ir; H to 1 Ir; C to 1 Ir (×2)"}, "after": {"eV_against_the_top_on_the_structures_mesh": -0.62, "parting_C1–H2_Å": 2.77, "bonded": "C to 2 Ir; H to 2 Ir; C to 1 Ir (×2)"}}, "at_the_top": {"bonds_to_the_slab_Å": {"C1–Ir(s)": [2.11, 2.14], "H2–Ir(s)": [1.67], "C4–Ir(s)": [2.2], "C6–Ir(s)": [2.13]}, "own_bonds_Å": {"C1–H3": 1.09, "C1–C4": 1.43, "C4–H5": 1.1, "C4–C6": 1.49, "C6–H7": 1.1, "C6–H8": 1.1}, "bader_charge_e": -0.21, "bader_charges_e": {"C1": -0.24, "H2": 0.01, "H3": 0.08, "C4": -0.07, "H5": 0.05, "C6": -0.1, "H7": 0.03, "H8": 0.03}, "work_function_eV": {"clean": 5.53, "with_it": 4.95}, "d_band_centre_of_the_bonded_atoms_when_clean_eV": -2.03, "largest_move_of_a_slab_atom_Å": 0.15, "wavenumbers_cm-1": "734i 171 181 298 388 419 514 526 616 723 817 895 943 1027 1053 1113 1206 1338 1393 1913 2935 3013 3025 3044", "structure_Å": "C1 0.00 0.00 1.67; H2 1.02 -1.09 1.77; H3 0.47 0.77 2.29; C4 -1.34 -0.44 1.91; H5 -1.93 0.08 2.68; C6 -1.78 -1.80 1.48; H7 -2.83 -2.01 1.73; H8 -1.12 -2.61 1.87; Ir(s) 1.02 -0.99 0.10; Ir(s) -1.22 0.75 0.07; Ir(s) -1.52 -1.82 -0.64"}}, "run_times": ["a search for a fragment's poses with the learned potential PET-MAD (80 atoms): 439 s on 16 vCPUs (AMD EPYC).", "a search for a step's saddles with the learned potential PET-MAD (80 atoms): 553 s on 16 vCPUs (Intel Xeon).", "rev-vdW-DF2 search for a saddle and its ends in our DFT code, with the learned potential PET-MAD choosing the steps (80 atoms): 561 s on 16 vCPUs (AMD EPYC).", "rev-vdW-DF2 relaxation of a slab in our DFT code (72 atoms): 37 s on 16 vCPUs (AMD EPYC).", "rev-vdW-DF2 single point on a slab in our DFT code, with a search for lower electronic states, 3 runs (72 to 80 atoms): 23 to 392 s each on 16 vCPUs (AMD EPYC).", "r²SCAN+rVV10 single point on a slab in our DFT code, with a search for lower electronic states, 2 runs (72 to 80 atoms): 120 to 174 s each on 16 vCPUs (AMD EPYC).", "optB88-vdW single point on a slab in our DFT code, with a search for lower electronic states, 2 runs (72 to 80 atoms): 48 to 105 s each on 16 vCPUs (AMD EPYC, Intel Xeon).", "RPBE single point on a slab in our DFT code, with a search for lower electronic states, 2 runs (72 to 80 atoms): 37 to 82 s each on 16 vCPUs (AMD EPYC).", "searches for saddles and their ends with a learned potential, and not DFT (80 atoms): 15 s on one shared H100.", "rev-vdW-DF2 force constants of an adsorbate by finite differences in our DFT code, 2 runs (80 atoms): 423 to 1,221 s each on 16 vCPUs (AMD EPYC, Intel Xeon)."]}